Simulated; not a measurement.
{"material": "amorphous SiO₂/largely crystalline HfO₂ with an oxide layer of W", "family": "dipole layers between amorphous silica and largely crystalline hafnia", "design": {"dopant": "W", "codopant": null, "share": 50}, "added_cations_1e14_per_cm2": {"W": 7.26}, "method": "Learned potentials made this structure. NEP89 quenched the two films, and PET-MAD relaxed them, and then, with every mass set to 25 u, melted the middle of the stack at 5000 K, held it at 3200 K for 4.5 ps, cooled it to 1400 K in 9 ps and then to 100 K, and relaxed it. r²SCAN at 500 eV (PAW, Γ point, dipole correction) then relaxed it for up to 12 steps, towards 0.12 eV/Å. Atoms tagged 0 stayed where the potentials put them, and those tagged 2 moved as one body. The undoped stacks' and crystalline oxides' values were calculated beforehand in the DFT code, with the same PAW files. A threshold shift is the vacuum step of a blank, which is the same stack with a layer of HfO₂, less this stack's.", "check_against_measurements": "This method missed its check: for six elements, differences between mean shifts were 0.32 V off, where 0.25 was allowed and predicting no change gives 0.44. That supports a large change's direction, and not its size. The other quantities are unchecked. No measured shift was compared for W.", "limits": "There is no silicon channel, gate metal or fixed charge, and the layer was put at the interface by hand. The potentials have no explicit long-range electrostatics. PET-MAD's energies favour large dipoles more than r²SCAN's do, so it probably exaggerates differences between layers. The slab's free faces can set its gap. The melt's height is fixed by an assumed volume for each oxide, which the added thickness mostly repeats.", "note": "This is one small glass. Its step scatters from glass to glass by 0.6 to 1.2 V, depending on the layer, so only the mean of many is a prediction. A state's shares are as the DFT code divides it among the atoms, and another division would give other shares.", "zero_of_the_shifts": "The blank only adds HfO₂ to HfO₂, which should shift nothing, yet its vacuum step lies 0.26 ± 0.05 V from that of the stack with no layer, for an unknown cause. So the zero of these shifts is unsure by about that much, and those from the blank were mostly more negative than the measured ones. This layer's mean shift is negative from the blank and positive from the stack with no layer, so the calculation doesn't show which way it moves a threshold.", "threshold_shift_of_all_cells_V": {"mean": -0.239, "standard_error": 0.08, "cells": 127, "mean_from_the_stack_with_no_layer": 0.022}, "r2SCAN": {"vacuum_step_hafnia_less_silica_eV": -0.907, "slab_gap_eV": 2.61, "highest_filled_state_shares": {"O": 0.95, "Si": 0.0, "Hf": 0.05, "W": 0.0}, "lowest_empty_state_shares": {"O": 0.4, "Si": 0.0, "Hf": 0.02, "W": 0.58}, "threshold_shift_V": 0.36, "largest_force_left_eV_per_angstrom": 0.091, "dopants": {"W": {"effective_coordination_number": 4.19, "oxygen_bond_angstrom": 1.814, "share_of_its_oxygens_on_Si": 0.09, "share_of_its_oxygens_on_Hf": 0.65}}, "Si_O_Si_bridges": 46, "oxygens_on_one_Si": 4, "O_O_bonds": 0}, "structure_from_the_learned_potentials": {"cell_angstrom": [10.5, 10.5, 31.0], "elements": "O O Si Si O O O O O Si O O O Si Si Si O O Si O Si O O Si O Si O Si O O O O O O O Si Si O Si O Si Si Si O O O Si Si O Si O O O O Si O O Si O O O O O O Si O O O O O Si O Hf O O O O Hf Hf Hf O O O O O Hf O Hf O Hf O O O O Hf Hf O O Hf O O O Hf Hf Hf O O O O Hf O O Hf O O Hf Hf O O O O O O O O Hf O Hf O O O O Hf O O O Hf Hf O Hf O O Hf O O O O O O O W O W O O O W O O W O W W O O O O W O W O O O O O O", "tags": "01011100010100111110101100111011011000000010000101000001101110110101001122121222111121212111222212121112122211222112112212211112111212212221121211111111111111111111111111111111", "positions_angstrom": [[4.548, 9.423, 6.376], [9.84, 3.488, 9.44], [1.286, 8.733, 8.985], [0.633, 2.58, 9.846], [3.448, 1.89, 13.405], [3.415, 1.16, 10.798], [8.358, 1.677, 8.546], [8.595, 7.397, 7.839], [8.01, 4.345, 7.651], [4.194, 6.736, 10.321], [7.079, 8.586, 5.886], [0.374, 1.517, 11.036], [4.397, 6.359, 8.763], [4.321, 5.8, 7.266], [5.474, 8.888, 12.114], [3.344, 0.66, 12.345], [8.848, 8.614, 10.053], [1.163, 3.134, 16.628], [9.365, 5.847, 11.691], [0.946, 1.65, 8.528], [9.37, 7.315, 9.237], [2.76, 8.645, 8.297], [5.9, 1.261, 9.767], [4.676, 4.405, 11.86], [8.089, 6.135, 5.66], [7.242, 4.876, 6.306], [7.058, 9.125, 11.847], [4.437, 1.99, 9.86], [4.647, 10.216, 12.543], [6.336, 0.711, 5.404], [4.664, 8.219, 10.849], [2.631, 6.341, 10.63], [6.229, 2.314, 7.443], [5.412, 8.005, 13.515], [3.106, 4.539, 12.347], [0.662, 1.818, 6.917], [0.393, 9.435, 6.31], [3.767, 2.085, 8.378], [6.037, 2.273, 5.846], [2.039, 2.406, 6.341], [8.977, 3.139, 8.115], [6.831, 1.205, 8.444], [0.639, 10.484, 11.517], [0.237, 0.528, 6.011], [6.647, 10.227, 7.823], [4.456, 2.57, 5.705], [3.451, 2.866, 6.96], [8.642, 8.756, 11.656], [1.895, 8.942, 5.868], [1.915, 5.013, 11.294], [9.952, 2.892, 6.832], [6.951, 3.549, 5.334], [3.434, 4.455, 7.242], [9.718, 8.455, 5.717], [8.378, 7.651, 6.252], [4.733, 3.382, 10.607], [1.719, 3.72, 10.294], [3.227, 8.516, 6.723], [9.732, 9.898, 12.08], [0.449, 5.436, 11.874], [1.872, 0.006, 12.592], [3.613, 6.975, 6.396], [8.373, 4.731, 12.32], [5.154, 5.812, 11.229], [6.135, 9.835, 6.325], [8.997, 6.004, 10.11], [0.512, 7.299, 9.161], [9.037, 7.319, 12.344], [0.296, 9.447, 7.923], [5.799, 5.492, 6.7], [7.337, 4.063, 13.385], [1.268, 9.55, 10.349], [1.471, 0.046, 24.136], [5.306, 8.8, 23.657], [5.937, 9.064, 16.702], [0.102, 0.05, 25.609], [7.371, 1.241, 19.385], [9.308, 1.796, 25.236], [1.47, 7.046, 24.135], [9.308, 8.794, 25.239], [0.985, 3.346, 14.067], [9.934, 2.263, 18.307], [9.233, 2.761, 20.78], [7.676, 7.882, 15.2], [5.351, 7.049, 25.615], [7.386, 1.703, 21.238], [8.163, 0.046, 25.665], [5.322, 8.723, 21.373], [2.583, 1.796, 23.853], [10.208, 3.906, 15.552], [1.487, 0.018, 22.056], [7.968, 10.214, 14.296], [0.103, 7.049, 25.61], [8.162, 3.546, 25.663], [4.055, 8.795, 25.24], [6.719, 7.046, 24.141], [10.376, 8.521, 20.848], [0.055, 5.302, 23.652], [10.289, 9.063, 18.814], [7.831, 1.796, 23.853], [5.055, 0.711, 18.272], [7.637, 4.335, 19.607], [7.147, 5.357, 21.315], [1.47, 3.546, 24.136], [0.326, 5.293, 21.563], [8.162, 7.045, 25.666], [5.351, 0.048, 25.614], [7.832, 5.297, 23.852], [9.013, 5.996, 21.386], [1.173, 1.259, 17.631], [7.833, 8.795, 23.853], [5.351, 3.548, 25.615], [4.055, 5.296, 25.241], [6.893, 7.426, 21.934], [1.11, 3.431, 21.93], [4.056, 1.795, 25.242], [1.985, 8.693, 21.202], [2.644, 10.042, 17.734], [0.056, 8.8, 23.653], [5.305, 5.301, 23.658], [9.043, 2.269, 15.655], [0.102, 3.547, 25.608], [2.91, 3.547, 25.663], [8.954, 4.478, 17.338], [0.148, 4.795, 19.529], [6.85, 10.101, 18.391], [5.453, 5.816, 20.236], [6.72, 0.045, 24.142], [9.099, 0.408, 21.788], [3.719, 10.209, 20.651], [3.718, 8.193, 15.77], [2.911, 0.046, 25.664], [8.17, 6.13, 16.18], [0.055, 1.801, 23.651], [2.584, 8.796, 23.849], [7.636, 2.441, 13.413], [9.307, 5.296, 25.238], [6.719, 3.546, 24.141], [5.304, 1.801, 23.657], [0.286, 1.517, 21.41], [0.54, 0.35, 19.571], [2.91, 7.046, 25.663], [8.646, 8.964, 21.628], [2.583, 5.296, 23.851], [3.686, 7.753, 21.436], [6.04, 1.641, 15.555], [6.916, 3.547, 22.058], [7.682, 4.667, 14.839], [3.886, 6.911, 18.078], [1.254, 7.747, 16.765], [5.401, 5.88, 18.44], [6.682, 10.324, 21.93], [9.284, 3.76, 19.011], [2.57, 2.028, 19.099], [3.561, 3.818, 15.457], [9.977, 5.841, 15.467], [9.026, 9.217, 15.804], [2.363, 1.148, 15.886], [10.324, 9.092, 14.724], [4.066, 1.183, 19.648], [5.759, 4.132, 13.016], [7.62, 1.373, 14.956], [2.5, 2.636, 14.864], [10.407, 10.215, 17.102], [7.975, 0.116, 16.685], [5.152, 2.114, 20.655], [5.805, 8.796, 19.492], [2.705, 8.281, 17.458], [1.747, 8.195, 19.226], [5.504, 7.959, 15.38], [5.112, 4.278, 17.962], [7.067, 6.389, 17.981], [8.387, 9.226, 19.584], [5.678, 6.306, 15.915], [9.153, 7.982, 17.232], [1.384, 6.877, 22.013]]}, "structure_after_r2SCAN": {"cell_angstrom": [10.5, 10.5, 31.0], "elements": "O O Si Si O O O O O Si O O O Si Si Si O O Si O Si O O Si O Si O Si O O O O O O O Si Si O Si O Si Si Si O O O Si Si O Si O O O O Si O O Si O O O O O O Si O O O O O Si O Hf O O O O Hf Hf Hf O O O O O Hf O Hf O Hf O O O O Hf Hf O O Hf O O O Hf Hf Hf O O O O Hf O O Hf O O Hf Hf O O O O O O O O Hf O Hf O O O O Hf O O O Hf Hf O Hf O O Hf O O O O O O O W O W O O O W O O W O W W O O O O W O W O O O O O O", "tags": "01011100010100111110101100111011011000000010000101000001101110110101001122121222111121212111222212121112122211222112112212211112111212212221121211111111111111111111111111111111", "positions_angstrom": [[4.548, 9.423, 6.376], [9.842, 3.475, 9.443], [1.286, 8.733, 8.985], [0.624, 2.556, 9.855], [3.554, 1.764, 13.411], [3.451, 1.065, 10.796], [8.358, 1.677, 8.546], [8.595, 7.397, 7.839], [8.01, 4.345, 7.651], [4.196, 6.671, 10.327], [7.079, 8.586, 5.886], [0.359, 1.486, 11.037], [4.397, 6.359, 8.763], [4.321, 5.8, 7.266], [5.503, 8.782, 12.092], [3.376, 0.558, 12.339], [8.861, 8.583, 10.053], [1.281, 2.761, 16.613], [9.367, 5.783, 11.682], [0.946, 1.65, 8.528], [9.374, 7.288, 9.236], [2.76, 8.645, 8.297], [5.906, 1.247, 9.765], [4.686, 4.342, 11.875], [8.089, 6.135, 5.66], [7.242, 4.876, 6.306], [7.068, 9.083, 11.811], [4.432, 1.945, 9.859], [4.64, 10.067, 12.566], [6.336, 0.711, 5.404], [4.682, 8.15, 10.825], [2.636, 6.279, 10.64], [6.229, 2.314, 7.443], [5.509, 7.815, 13.434], [3.121, 4.486, 12.367], [0.662, 1.818, 6.917], [0.393, 9.435, 6.31], [3.767, 2.085, 8.378], [6.037, 2.273, 5.846], [2.039, 2.406, 6.341], [8.977, 3.139, 8.115], [6.831, 1.205, 8.444], [0.643, 10.459, 11.522], [0.237, 0.528, 6.011], [6.647, 10.227, 7.823], [4.456, 2.57, 5.705], [3.451, 2.866, 6.96], [8.655, 8.71, 11.652], [1.895, 8.942, 5.868], [1.926, 4.956, 11.318], [9.952, 2.892, 6.832], [6.951, 3.549, 5.334], [3.434, 4.455, 7.242], [9.718, 8.455, 5.717], [8.378, 7.651, 6.252], [4.71, 3.332, 10.616], [1.73, 3.669, 10.313], [3.227, 8.516, 6.723], [9.738, 9.858, 12.077], [0.45, 5.372, 11.88], [1.874, -0.022, 12.596], [3.613, 6.975, 6.396], [8.384, 4.642, 12.297], [5.159, 5.743, 11.228], [6.135, 9.835, 6.325], [9.006, 5.967, 10.1], [0.512, 7.299, 9.161], [9.037, 7.262, 12.326], [0.296, 9.447, 7.923], [5.799, 5.492, 6.7], [7.38, 3.896, 13.348], [1.28, 9.538, 10.352], [1.576, -0.593, 24.073], [5.41, 8.161, 23.594], [6.087, 8.781, 16.584], [0.207, -0.59, 25.546], [7.472, 0.699, 19.366], [9.413, 1.156, 25.173], [1.575, 6.407, 24.072], [9.413, 8.155, 25.176], [1.128, 3.102, 14.078], [9.962, 1.763, 18.15], [9.36, 2.18, 20.693], [7.825, 7.565, 15.118], [5.456, 6.41, 25.552], [7.511, 1.1, 21.221], [8.267, -0.594, 25.601], [5.448, 8.089, 21.286], [2.688, 1.157, 23.789], [10.33, 3.595, 15.547], [1.589, -0.596, 21.986], [7.933, 9.955, 14.281], [0.208, 6.41, 25.546], [8.267, 2.907, 25.6], [4.16, 8.155, 25.177], [6.824, 6.407, 24.078], [10.494, 7.946, 20.761], [0.16, 4.662, 23.589], [10.409, 8.61, 18.76], [7.936, 1.157, 23.79], [5.179, 0.164, 18.253], [7.718, 3.758, 19.52], [7.258, 4.744, 21.242], [1.575, 2.907, 24.072], [0.458, 4.657, 21.506], [8.267, 6.406, 25.603], [5.456, -0.591, 25.55], [7.936, 4.658, 23.789], [9.136, 5.324, 21.302], [1.302, 0.84, 17.576], [7.938, 8.156, 23.79], [5.456, 2.909, 25.552], [4.16, 4.656, 25.178], [7.039, 6.818, 21.855], [1.244, 2.804, 21.891], [4.16, 1.156, 25.179], [2.1, 8.081, 21.142], [2.748, 9.61, 17.687], [0.161, 8.161, 23.589], [5.41, 4.662, 23.595], [9.165, 1.947, 15.525], [0.207, 2.908, 25.544], [3.015, 2.908, 25.6], [9.132, 4.133, 17.326], [0.332, 4.159, 19.484], [6.988, 9.598, 18.346], [5.594, 5.327, 20.16], [6.825, -0.594, 24.078], [9.209, -0.183, 21.745], [3.824, 9.587, 20.583], [3.861, 7.86, 15.704], [3.015, -0.594, 25.601], [8.327, 5.846, 16.174], [0.16, 1.162, 23.587], [2.689, 8.157, 23.786], [7.633, 2.254, 13.316], [9.412, 4.657, 25.174], [6.824, 2.907, 24.078], [5.409, 1.162, 23.594], [0.4, 0.932, 21.366], [0.615, -0.107, 19.504], [3.014, 6.406, 25.599], [8.77, 8.378, 21.57], [2.688, 4.657, 23.788], [3.804, 7.139, 21.364], [6.196, 1.46, 15.613], [7.039, 2.936, 21.995], [7.784, 4.384, 14.827], [4.006, 6.501, 17.994], [1.392, 7.329, 16.623], [5.557, 5.511, 18.368], [6.8, 9.694, 21.866], [9.389, 3.239, 18.943], [2.687, 1.514, 19.076], [3.668, 3.57, 15.52], [10.104, 5.52, 15.415], [9.111, 8.951, 15.75], [2.55, 0.823, 15.885], [10.367, 8.98, 14.608], [4.154, 0.592, 19.617], [5.8, 4.044, 13.002], [7.687, 1.16, 14.84], [2.61, 2.381, 14.938], [10.566, 9.786, 17.043], [8.141, -0.194, 16.667], [5.235, 1.49, 20.65], [5.936, 8.237, 19.399], [2.817, 7.857, 17.37], [1.86, 7.72, 19.132], [5.644, 7.665, 15.292], [5.306, 3.936, 17.806], [7.24, 6.022, 17.969], [8.515, 8.715, 19.538], [5.837, 6.024, 15.857], [9.268, 7.636, 17.144], [1.486, 6.258, 21.942]]}, "run_times": ["melt and quench of 2 cells with the learned potential PET-MAD, 64 runs (176 atoms): 2,266 to 5,828 s each on 4 vCPUs (AMD EPYC, Intel Xeon).", "r²SCAN relaxation, 126 runs (176 atoms): 113 to 816 s each on 16 vCPUs (AMD EPYC, Intel Xeon).", "HSE06 single point, 4 runs (176 atoms): 574 to 992 s each on 16 vCPUs (AMD EPYC, Intel Xeon).", "r²SCAN relaxation (176 atoms): 554 s on 16 vCPUs (AMD EPYC)."]}